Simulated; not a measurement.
{"formula": "Ta2PtSe7", "space_group": "C2/m", "property": "Seebeck coefficient against doping and temperature", "of": {"carriers": "holes"}, "method": {"name": "Boltzmann equation at a constant relaxation time, on r²SCAN's bands with spin–orbit coupling and without rVV10", "program": "The DFT code and BoltzTraP2 26.3.1", "known_error": "In our tests on six undoped semimetals at 300 K, it had the wrong sign in four, and missed the measured coefficients by 9 to 177 μV/K. In later tests with the DFT code on ScAs and WSi₂, whose bands overlap by over 1 eV, it had the right signs, and missed their small coefficients by up to 7 μV/K. Our only test on a doped crystal whose bands overlap by over 0.1 eV in r²SCAN was Cu₃SbSe₄, which is really a semiconductor, and there it missed measured coefficients by up to 340 μV/K. Our checks add no k-points between the lines that a note describes, so a value can occasionally be off by several times what they show, above all where many bands cross near an edge, as in a supercell."}, "notes": ["Each mass is that of one parabolic band with as many holes and the same conductivity or Seebeck coefficient. Those are of the holes alone, and count the undoped crystal's own among them.", "The values without an axis are for grains of all orientations side by side. In so low a symmetry the axes are the conductivity's principal ones, which are found anew at each doping and temperature.", "While one sign of carrier conducts, the coefficient depends on how the relaxation time changes with energy, and not on its length. The second set of values has scattering in proportion to the density of states, which in doped crystals missed measurements by more, nearly always falling short, and sometimes had the wrong sign. Among undoped semimetals it had the measured sign in CoSi, NbP, NbAs, TaAs and ScAs, but on r²SCAN's bands not in Fe₂VAl.", "Doping only moves the Fermi level in the static crystal's bands, which is crude at 10²¹ per cm³. Phonon drag and polarons are left out, and whether the crystal can be so doped or so heated isn't calculated."], "caution": "Some of these results are doubtful; see the notes after them.", "structure": {"cell": {"a": 14.217, "b": 3.547, "c": 18.822, "beta": 109.31}, "sites": [["Pt", "4i", 0.1899, 0, 0.2093], ["Ta", "4i", 0.2688, 0, 0.908], ["Ta", "4i", 0.3478, 0, 0.6016], ["Se", "4i", 0.0272, 0, 0.4187], ["Se", "4i", 0.0694, 0, 0.2934], ["Se", "4i", 0.1421, 0, 0.9891], ["Se", "4i", 0.2336, 0, 0.6955], ["Se", "4i", 0.2982, 0, 0.4475], ["Se", "4i", 0.3499, 0, 0.1706], ["Se", "4i", 0.4218, 0, 0.8717]], "relaxed_in": "r²SCAN+rVV10", "starting_structure": "a calculated one from the Materials Project"}, "values": {"net_doping_per_cm3": [1e+18, 1e+19, 1e+20, 1e+21], "seebeck_coefficient_microvolt_per_K": {"300 K": [-7, -8, -10, 26], "600 K": [-11, -11, -10, 40], "900 K": [-11, -10, -6, 46]}, "seebeck_coefficient_with_scattering_by_density_of_states_microvolt_per_K": {"300 K": [-7, -8, -11, -3], "600 K": [-14, -13, -11, -3], "900 K": [-26, -25, -22, -8]}, "seebeck_coefficient_by_axis_microvolt_per_K": {"best conducting": {"300 K": [-16, -16, -17, 28], "600 K": [-28, -28, -25, 42], "900 K": [-35, -34, -29, 42]}, "second": {"300 K": [11, 10, 5, 16], "600 K": [33, 32, 26, 27], "900 K": [55, 55, 50, 40]}, "third": {"300 K": [4, 3, -1, 53], "600 K": [14, 14, 10, 80], "900 K": [45, 45, 46, 103]}}, "conductivity_over_relaxation_time_1e18_per_ohm_m_s": {"300 K": [17, 17, 17, 17], "600 K": [17, 17, 17, 18], "900 K": [18, 18, 17, 20]}, "conductivity_over_relaxation_time_by_axis_1e18_per_ohm_m_s": {"best conducting": {"300 K": [35, 35, 33, 34], "600 K": [36, 35, 34, 36], "900 K": [39, 38, 37, 39]}, "second": {"300 K": [14, 14, 14, 15], "600 K": [12, 13, 13, 16], "900 K": [12, 12, 12, 16]}, "third": {"300 K": [3.1, 3.1, 3.1, 3.1], "600 K": [2.8, 2.8, 2.9, 3.7], "900 K": [2.8, 2.8, 2.9, 4.4]}}, "undoped_seebeck_coefficient_microvolt_per_K": {"300 K": -7, "600 K": -11, "900 K": -11}, "undoped_seebeck_coefficient_with_scattering_by_density_of_states_microvolt_per_K": {"300 K": -7, "600 K": -14, "900 K": -26}, "undoped_seebeck_coefficient_by_axis_microvolt_per_K": {"best conducting": {"300 K": -16, "600 K": -28, "900 K": -35}, "second": {"300 K": 11, "600 K": 33, "900 K": 55}, "third": {"300 K": 4, "600 K": 14, "900 K": 45}}, "undoped_conductivity_over_relaxation_time_1e18_per_ohm_m_s": {"300 K": 17, "600 K": 17, "900 K": 18}, "undoped_conductivity_over_relaxation_time_by_axis_1e18_per_ohm_m_s": {"best conducting": {"300 K": 35, "600 K": 36, "900 K": 39}, "second": {"300 K": 14, "600 K": 12, "900 K": 12}, "third": {"300 K": 3.1, "600 K": 2.8, "900 K": 2.8}}, "undoped_carriers_of_each_sign_per_cm3": {"300 K": 2.7e+20, "600 K": 2.9e+20, "900 K": 3.4e+20}, "fermi_level_below_the_valence_band_top_eV": {"300 K": [0.16, 0.16, 0.18, 0.38], "600 K": [0.16, 0.16, 0.18, 0.37], "900 K": [0.15, 0.16, 0.18, 0.35]}, "conductivity_mass_in_electron_masses": {"300 K": [0.8, 0.81, 0.88, 1.6], "600 K": [0.93, 0.94, 1.0, 1.6], "900 K": [1.1, 1.1, 1.2, 1.6]}, "seebeck_mass_in_electron_masses": {"300 K": [0.45, 0.44, 0.41, 0.92], "600 K": [0.53, 0.53, 0.52, 0.89], "900 K": [0.62, 0.62, 0.62, 0.9]}, "highest_power_factor_over_relaxation_time_1e10_W_per_m_K2_s": {"300 K": 1.2, "600 K": 3.0, "900 K": 4.2}, "doping_at_that_power_factor_per_cm3": {"300 K": 1e+21, "600 K": 1e+21, "900 K": 1e+21}, "seebeck_coefficient_at_that_power_factor_microvolt_per_K": {"300 K": 26, "600 K": 40, "900 K": 46}, "overlap_of_these_bands_eV": 0.29}, "ground_state": {"method": "r²SCAN+rVV10", "program": "dft", "energy_above_hull_meV_per_atom": 4, "magnetic_order": "none"}, "notes_on_the_results": {"notes": ["The undoped crystal's own electrons and holes change the coefficient by 10 μV/K or more up to 10²⁰ per cm³ at 300 K, up to 10²¹ at 600 K and up to 10²¹ at 900 K, and the second set's often at heavier doping and lower temperature too. Those values, of which some even have their sign reversed, hang on the overlap, and on giving electrons and holes the same relaxation time. r²SCAN can close a real gap.", "The bands have an overlap of 0.29 eV, against an overlap of 0.29 eV without spin–orbit coupling. A narrow gap or an overlap can change much with the method, and these results with it.", "The sums count the calculated bands' states within 1.2 eV of the band edges, with BoltzTraP2's limit on the Fermi function's argument (fd._FD_XMAX) set to 60. For the second set, our script finds the mean squared velocity at each energy in bins of 0.005 meV, on up to eight randomly shifted k-meshes.", "BoltzTraP2 interpolated the bands from 2,317 k-points that symmetry leaves distinct, and misses further points near the edges by about 1 meV. The crystal's lattice planes lie up to 17.8 Å apart, so each k-point near a band edge was put on a line of 16 across the zone, at right angles to those planes. As a check, the sums were repeated with lines of half as many, and with a Fourier series that is smoother from one line to the next, and on a coarser mesh of the interpolated bands, each time with other random shifts. That changes the given tables of Seebeck coefficients and conductivities by 2% or less, with a coefficient's size taken as at least 86 μV/K and at most 500.", "If the real crystal has a gap, even HSE06 may leave it too narrow or closed, since the structure was relaxed without one, which can move the bonds that set it.", "The undoped values hang on the overlap, and the coefficient above all on the assumption that electrons and holes have the same relaxation time.", "The highest power factor is sought among the dopings of 10¹⁷ to 10²¹ per cm³ that give the coefficient the carriers' own sign, and leave the Fermi level within 0.5 eV of the overlap. At 300, 600 and 900 K it is still rising at one of those limits. At 300, 600 and 900 K its coefficient is under 100 μV/K in size, so the carriers' own conduction of heat would leave a poor thermoelectric."]}, "run_times": {"this_property": ["r²SCAN single point (20 atoms, 40 k-points): 21 s on 4 vCPUs (Intel Xeon).", "r²SCAN single point (20 atoms, 216 k-points): 14 s on 16 vCPUs (AMD EPYC).", "r²SCAN single point with band energies, 3 runs (20 atoms, 144 k-points): from 17 s (bands at 24 k-points) to 34 s (bands at 15 k-points) on 16 vCPUs, summing to 80 s.", "r²SCAN+SOC single point with band energies, 5 runs (20 atoms, 144 k-points): from 60 s (bands at 23 k-points) to 7.1 min (bands at 128 k-points) on 16 vCPUs, summing to 17 min.", "r²SCAN+SOC single point with band energies, 15 runs (20 atoms, 144 k-points): from 3.1 min to 7.7 min (both of those: bands at 129 k-points) on 16 vCPUs (Intel Xeon), summing to 66 min.", "BoltzTraP2, band interpolation and Boltzmann transport, 2 runs (20 atoms, 15 bands, 2,317 irreducible k-points): 1.9 to 2.3 min each on 16 vCPUs (Intel Xeon).", "BoltzTraP2, band interpolation and Boltzmann transport, 2 runs (20 atoms, 15 bands): 74 s (1,169 irreducible k-points) and 2.1 min (2,317 irreducible k-points) on 4 vCPUs (Intel Xeon).", "Together these used 24 vCPU-hours."]}}